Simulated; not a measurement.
{"formula": "Li2Cu2UTe4", "space_group": "C2/m", "property": "orbital make-up of the electronic states", "method": {"name": "r²SCAN+rVV10, with Löwdin's projections of the states", "program": "our DFT code", "known_error": "In our tests on 61 crystals, our DFT code and VASP agreed within 0.05 eV on a centre and 1 point on a share nine times in ten, but another choice of orbitals often changes a share by 10 to 60% of itself, and typically moves a centre by 0.1 eV, or by 0.3 for an early metal's d and 0.7 for a metal's p."}, "notes": ["Our DFT code projects the states on free atoms' orbitals, made orthogonal by Löwdin's method, and our own script averages over energy, so counts and shares are approximate.", "A shell's centre is the mean energy of the middle 80% of its filled states, over all its element's atoms, and its marks are the means around their 10% and 90% points. Its count includes its share of the bonds, so a formally empty shell has one too.", "Energies are from the Fermi level, and states are counted down to −12 eV, or −17 for U 6d, Te 5s and Te 5p. A shell may have gaps between its marks, so its centre is a mean and needn't be a level. Weight in a distant band can pull a mark far out, and the centre too.", "In reality the 5f states of U are much changed by spin–orbit coupling and by correlation, which are left out, so their figures are only a rough guide.", "Densities of states are of both spins, and are converged to about 5%, except beside narrow peaks and in dips. Those at the Fermi level are averaged over about 0.1 eV, so beside a steep edge they take in its tail.", "The rest of the states lies in shells that aren't named, such as most elements' outer s, or in no orbital, as between the atoms. Most metals' empty p shells aren't projected on, so their neighbours' counts and shares take in part of that weight.", "The d shell of U is wide enough to take in part of the neighbours' states, so its weight in the filled states and at the Fermi level can be too high.", "These states are calculated without spin–orbit coupling, which would split Te 5p.", "The remaining notes are on the crystal's structure and ground state.", "A partly filled 5f shell has several states in r²SCAN, and a calculation can end in one that is up to 0.1 eV per atom above the lowest, with another gap and another ranking of the magnetic orders. In our tests, r²SCAN's volumes for metals with moments on uranium ran from 4% too small to 7% too large.", "DFT can miss strong correlation in the 5f bands of uranium, so the real states at the Fermi level may be quite different.", "r²SCAN+rVV10 can give a metal moments that are too large, or that the real one lacks, and can choose the wrong order."], "caution": "The crystal's structure or ground state is in some doubt; see the notes after the results.", "values": {"filled_shells": {"Cu 3d": {"electrons_per_atom": 9.8, "centre_eV": -2.92, "lower_mark_eV": -4.0, "upper_mark_eV": -1.7}, "U 6d": {"electrons_per_atom": 2.6, "centre_eV": null, "lower_mark_eV": null, "upper_mark_eV": -1.4}, "U 5f": {"electrons_per_atom": 3.0, "centre_eV": -1.07, "lower_mark_eV": -2.5, "upper_mark_eV": -0.5}, "Te 5s": {"electrons_per_atom": 1.7, "centre_eV": -11.52, "lower_mark_eV": -12.1, "upper_mark_eV": -8.6}, "Te 5p": {"electrons_per_atom": 4.6, "centre_eV": -3.1, "lower_mark_eV": -5.0, "upper_mark_eV": -1.2}}, "states_at_the_fermi_level_per_eV_per_atom": 0.26, "mean_states_per_eV_per_atom_in_ranges_from_the_fermi_level": {"−1.5 to 0 eV": 0.53, "−0.3 to 0 eV": 0.1, "0 to 0.3 eV": 0.31, "0 to 1.5 eV": 0.63}, "shares_at_the_fermi_level_percent": {"U 5f": 63, "Te 5p": 24, "U 6d": 5, "Cu 3d": 4, "Te 5s": 1, "the rest": 3}, "states_at_the_fermi_level_per_eV_per_atom_of_its_element": {"Cu 3d": 0.051, "U 6d": 0.11, "U 5f": 1.5, "Te 5s": 0.004, "Te 5p": 0.14}}, "structure": {"cell": {"a": 15.408, "b": 4.15, "c": 8.253, "beta": 120.25}, "sites": [["Li", "4i", 0.1225, 0, 0.6846], ["Cu", "4i", 0.3138, 0, 0.009], ["U", "2a", 0, 0, 0], ["Te", "4i", 0.2285, 0, 0.2217], ["Te", "4i", 0.4958, 0, 0.7261]], "relaxed_in": "r²SCAN+rVV10", "starting_structure": "a calculated one from the Alexandria database"}, "ground_state": {"method": "r²SCAN+rVV10", "program": "our DFT code", "energy_above_hull_meV_per_atom": 48, "magnetic_order": "antiferromagnetic", "kind_of_order_is_decided_in_this_method": false}, "notes_on_the_results": {"notes": ["Part of U 6d lies far down, among the s bands, which pull its lower mark down to −11.1 eV, and can pull its centre too, which comes out at −3.98 eV, so neither is given as a value.", "Within 1.5 eV of the Fermi level the density of states, per eV and atom and averaged over about 0.1 eV, is highest (1.74) at +1.40 eV. Within 1.5 eV of the Fermi level it is lowest (0.060) at −0.20 eV.", "The remaining notes are on the crystal's structure and ground state.", "The ground state's moments on uranium are the spins alone, without the orbital moments that spin–orbit coupling brings. The real moments on uranium, and their order, may be quite different, and in many such metals they vanish.", "The magnetic order is undecided, since the lowest states are too close to rank with confidence."]}, "run_times": {"this_property": ["Our DFT code, r²SCAN+rVV10 single point with density of states (36 atoms, 243 k-points, 1,280-point k-mesh for the density of states, spin-polarised): 2.8 h on 16 vCPUs (Intel Xeon)."]}}